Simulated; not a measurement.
{"formula": "Hg3NpSe2Cl6", "space_group": "C2/m", "property": "relaxed structure and formation energy", "method": {"name": "r²SCAN+rVV10", "program": "dft", "known_error": "On compounds of Pa to Cm in our tests, with or without rVV10, it missed over 50 measured formation enthalpies by 0.07 to 0.08 eV per atom and 147 volumes by 2.2% on average."}, "notes": ["A learned potential took the relaxation's first steps, and DFT finished it. No distortion of lower symmetry was looked for, except any that an order of spins or orbitals brings, so the crystal may be unstable against one.", "The values with spin–orbit coupling rest on a further run, with no atom moved and the spins started along c. All the others leave it out. With Pa to Cm we haven't tested the coupling's effect on the formation energy against measurement, and it can differ much between functionals and between programs.", "The hull is built from a list of measured and predicted phases of these elements, in the same method. Most of those were relaxed by a learned potential and then loosely by DFT, which in a few left the potential's cell as it was.", "In our tests the cohesive energies of Th to Cm missed by up to 1 eV per atom.", "A label such as Hg1 counts that element's sites, in the structure's order.", "Our list of phases has no other structure of this formula, so none was compared.", "A partly filled 5f shell has several states in r²SCAN, and a calculation can end in one that is up to 0.1 eV per atom above the lowest, with another gap and another ranking of the magnetic orders.", "The moments on neptunium are the spins alone, without the orbital moment, which opposes the spin and is usually as large or larger. The real moments on neptunium, and their order, may be quite different, or they may vanish.", "Neptunium has no stable isotope, so this crystal is radioactive.", "r²SCAN+rVV10 can choose the wrong magnetic order, or give one to a crystal that really has none."], "caution": "Some of these results are doubtful; see the notes after them.", "structure": {"cell": {"a": 15.424, "b": 7.552, "c": 6.471, "beta": 115.31}, "sites": [["Hg", "2a", 0, 0, 0], ["Hg", "4e", 0.25, 0.25, 0], ["Np", "2d", 0, 0.5, 0.5], ["Se", "4i", 0.1811, 0, 0.1458], ["Cl", "4i", 0.4056, 0, 0.0512], ["Cl", "8j", 0.1105, 0.2495, 0.4762]], "relaxed_in": "r²SCAN+rVV10", "before_relaxation": {"source": "a calculated one from the Alexandria database", "space_group": "C2/m", "cell": {"a": 15.384, "b": 7.675, "c": 6.905, "beta": 113.41}, "sites": [["Hg", "2a", 0, 0, 0], ["Hg", "4e", 0.25, 0.25, 0], ["Np", "2d", 0, 0.5, 0.5], ["Se", "4i", 0.1819, 0, 0.1485], ["Cl", "4i", 0.4118, 0, 0.0825], ["Cl", "8j", 0.1136, 0.2557, 0.4838]]}}, "values": {"formation_energy_eV_per_atom": -1.223, "energy_above_hull_meV_per_atom": 37, "cohesive_energy_eV_per_atom": 2.92, "band_gap_eV": 1.62, "gap_is_direct": false, "least_direct_gap_eV": 1.64, "density_g_per_cm3": 5.9, "volume_Å3_per_atom": 28.39, "magnetic_order": "ferromagnetic", "kind_of_order_is_decided_in_this_method": false, "net_moment_μB_per_formula_unit": 3.0, "formation_energy_with_spin_orbit_eV_per_atom": -1.218, "band_gap_with_spin_orbit_eV": 1.53, "dimensions_of_bonding": 3, "is_polar": false, "nearest_neighbours_Å": {"Hg–Se": 2.54, "Np–Cl": 2.59}, "neighbours": {"Hg1": "2 Se at 2.54 Å (180° apart)", "Hg2": "2 Se at 2.54 Å (180° apart) and 4 Cl (2 at 2.96 and 2 at 3.14 Å)", "Np": "6 Cl (4 at 2.59 and 2 at 2.63 Å) [NpCl₆ octahedron, angles 86 to 94°]", "Se": "3 Hg at 2.54 Å", "Cl1": "1 Np at 2.63 Å and 2 Hg at 2.96 Å", "Cl2": "1 Np at 2.59 Å and 1 Hg at 3.14 Å"}, "shortest_distances_of_other_pairs_Å": {"Hg–Hg": 3.78}, "lowest_mixture_of_other_formulas": [{"formula": "Hg3Se2Cl2", "space_group": "I2_13", "share_of_atoms": 0.438, "formation_energy_eV_per_atom": -0.589, "structure_is_from": "the Materials Project"}, {"formula": "NpCl3", "space_group": "P6_3/m", "share_of_atoms": 0.333, "formation_energy_eV_per_atom": -2.533, "structure_is_from": "the Materials Project"}, {"formula": "HgCl2", "space_group": "Pnma", "share_of_atoms": 0.188, "formation_energy_eV_per_atom": -0.845, "structure_is_from": "the Materials Project"}, {"formula": "Se", "share_of_atoms": 0.042}], "energy_above_that_mixture_meV_per_atom": 37}, "notes_on_the_results": {"notes": ["The lowest orders that were compared lie within 1 meV per magnetic atom of each other, so in this method the crystal would order only below about 10 K, if at all, unless other pairs of spins couple more strongly.", "Through its 2 Se, Hg1 shares corners with 4 Hg (Hg–Se–Hg 116°). Through its 2 Se and 4 Cl, Hg2 shares edges with 2 Hg and 2 Np, and corners with 2 Hg (Hg–Se–Hg 116°). Through its 6 Cl, Np shares edges with 4 Hg.", "The formation energy is relative to solid Hg, α-Np, trigonal Se and Cl₂ molecules.", "The magnetic order is undecided, since the lowest states are too close to rank with confidence.", "The gap depends on the order: in r²SCAN+rVV10 and on the same k-points, another state, with opposed spins and no net moment, has a gap that is 0.07 eV wider.", "The band gap is indirect, from the zone-boundary point k = (0.5, 0.5, 0) to a point near k = (0, 0.35, 0). At their nearest, the two edges' k-points lie 0.26 Å⁻¹ apart. Both edges of the gap belong to the majority spin. The least direct gap within one spin lies at the zone-boundary point k = (0.5, 0.5, 0). r²SCAN puts the filled 5f levels of neptunium too high and the empty ones too low, so the real gap may be much wider than r²SCAN's, as it was by 1.5 to 2 eV in our tests of three dioxides. Here k is in the reciprocal axes of the conventional cell."]}, "run_times": {"relaxation_and_ground_state": ["The learned potential PET-OMat, first guess at the structure, which DFT may not use (12 atoms): 9 s on 4 vCPUs (Intel Xeon).", "r²SCAN+rVV10 single point, 5 runs (12 atoms): from 58 s (30 k-points, spin-polarised, light settings) to 2.1 min (30 k-points, spin-polarised) on 4 vCPUs (Intel Xeon), summing to 6.7 min.", "r²SCAN+rVV10 single point, 13 runs (spin-polarised, light settings): from 15 s (12 atoms, 48 k-points) to 2.3 min (24 atoms, 16 k-points) on 16 vCPUs, summing to 13 min.", "r²SCAN+rVV10 relaxation, 5 runs (spin-polarised): from 39 s (12 atoms, 30 k-points, 2 steps) to 4.4 min (12 atoms, 30 k-points, 11 steps) on 16 vCPUs, summing to 9.3 min.", "r²SCAN+rVV10 single point with band energies, 4 runs (12 atoms, spin-polarised): from 20 s (24 k-points, bands at 15 k-points) to 97 s (128 k-points, bands at 30 k-points) on 16 vCPUs, summing to 4.3 min.", "r²SCAN+rVV10+SOC single point with band energies (12 atoms, 24 k-points, bands at 15 k-points): 81 s on 16 vCPUs (AMD EPYC).", "Together these used 7.9 vCPU-hours."]}}